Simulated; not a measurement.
{"formula": "FeS", "space_group": "P4/nmm", "property": "surface energy and band edges", "of": {"face": "(0 0 1)", "termination": "S, with 2 Fe at 1.26 Å beneath it as cut"}, "method": {"name": "r²SCAN+rVV10 on a slab, with HSE06 for the band edges that are marked so", "program": "The DFT code, and the DFT code, with its own PAW data, for the crystal's HSE06 gap without symmetry, and for the change in its valence band's top from a run with symmetry", "known_error": "Magnets with a gap are untested, and on ten faces of other crystals ionisation energies were on average 0.8 eV too low in r²SCAN and 0.4 eV off in HSE06, and up to 1.7 and 1.1 too low."}, "notes": ["The slab was started in the crystal's magnetic order, and no other was tried at the face.", "Layers, chains or molecules can stay where the learned potential left them, with forces under the limit, so the outer atoms' moves are unsure.", "The moments are sizes, for each element's outermost atoms, however deep those lie. Each is within a sphere whose radius is about 0.4 of its atom's shortest bond, so a change in that bond at the face changes the value by that alone.", "The cut breaks no bond between nearest neighbours.", "The slab's atoms weren't shaken in DFT, so any distortion that orders the orbitals at the face may have been missed. In our tests with a U on six faces whose ions have a choice of orbitals, shaking lowered two surface energies, by 12 and 23%.", "The slab is bare and stoichiometric. A learned potential (PET-OMat) chose its cut and starting positions, from which r²SCAN+rVV10 relaxed it, with its middle held. A reconstruction may have been missed.", "The remaining notes are on the crystal's structure and ground state.", "In square sheets of Fe in tetrahedra, r²SCAN gives moments that are too large, and often a gap. Real crystals with such sheets are mostly metals, with smaller moments or, as in FeSe and LiFeAs, no magnetic order.", "r²SCAN+rVV10 can choose the wrong magnetic order, or give one to a crystal that really has none."], "caution": "Some of these results are doubtful; see the notes after them.", "structure": {"origin_choice": 2, "cell": {"a": 3.824, "c": 5.024}, "sites": [["Fe", "2a", 0.75, 0.25, 0], ["S", "2c", 0.25, 0.25, 0.2506]], "relaxed_in": "r²SCAN+rVV10", "starting_structure": "a measured one from the Crystallography Open Database", "slab": {"atoms": 32, "thickness_A": 20.1, "surface_cell": {"a": 5.3, "b": 5.51, "gamma": 90.0}}}, "values": {"surface_energy_J_per_m2": 0.18, "cleavage_energy_meV_per_A2": 22.9, "ionisation_energy_eV": 5.23, "electron_affinity_eV": 4.68, "ionisation_energy_hse06_eV": 5.98, "electron_affinity_hse06_eV": 3.96, "gap_at_face_eV": 0.55, "tensile_surface_stress_averaged_over_directions_N_per_m": 0.2, "outer_atoms_move_out_from_slab_middle_A": {"S": 0.03}, "moment_within_spheres_of_topmost_atoms_μB": {"Fe": 2.93}, "their_moment_within_spheres_in_the_crystal_μB": {"Fe": 2.93}}, "ground_state": {"method": "r²SCAN+rVV10", "program": "dft", "energy_above_hull_meV_per_atom": 0, "magnetic_order": "antiferromagnetic"}, "notes_on_the_results": {"notes": ["The band edges in HSE06 rest on its gap for the crystal, of 2.02 eV. For the crystal, HSE06 was run without symmetry, from five starts, in each of which it was first converged with the atoms moved at random by about 0.03 Å in each coordinate. Three of them reached the state that is given. That state lies 7.4 meV per atom below the one that HSE06 reaches from the usual start, with symmetry, on the same structure. Another start ended 2.4 meV per atom above the given state, with a gap on the k-mesh that is 0.09 eV narrower. Further starts, or a larger cell, might reach a lower state. The structure wasn't relaxed in HSE06's state, and any distortion would change the gap. If that state has less symmetry than the structure, an edge may lie at only some of the k-points that the structure makes equivalent.", "In HSE06 the crystal and the slab may have their open shells in different states, so its band edges are less sure.", "The remaining notes are on the crystal's structure and ground state.", "Its volume ends 8% larger than in the measured structure from which it began, which is beyond the usual error.", "Only estimates put some other structures of this formula higher, so one may still be lower. They rest partly on stored DFT results in the DFT code's r²SCAN, shifted by a fit to the scale of the DFT code's r²SCAN+rVV10, and partly on structures that a learned potential relaxed, and DFT didn't.", "In its magnetic order, a distortion strains the crystal by up to 2.0%, which is averaged out in the structure that is given."]}, "run_times": {"this_property": ["The learned potential PET-OMat, first guess at the structure, which DFT may not use (8 atoms): 10 s on 4 vCPUs (Intel Xeon).", "The learned potential PET-OMat, screening and relaxations of candidate slabs (at most 96 atoms, 12 faces): 3.3 min on 16 vCPUs (AMD EPYC).", "r²SCAN+rVV10 relaxation in a fixed cell, 2 runs (20 k-points, spin-polarised, cell with vacuum): 14 s (24 atoms, 4 steps) and 18 s (32 atoms, 2 steps) on 16 vCPUs (AMD EPYC).", "r²SCAN+rVV10 single point, 2 runs (36 k-points, spin-polarised, cell with vacuum): 21 s (24 atoms) and 24 s (32 atoms) on 16 vCPUs (AMD EPYC).", "r²SCAN+rVV10 single point, 2 runs (spin-polarised): 21 s (24 atoms, 12 k-points, cell with vacuum) and 23 s (8 atoms, 252 k-points) on 4 vCPUs (AMD EPYC).", "r²SCAN+rVV10 single point with band energies (32 atoms, 36 k-points, bands at 28 k-points, spin-polarised, cell with vacuum): 53 s on 16 vCPUs (AMD EPYC).", "r²SCAN+rVV10 single point with band energies, 2 runs (8 atoms, bands at 1 k-point, spin-polarised): 8 s (48 k-points) and 10 s (128 k-points) on 4 vCPUs (AMD EPYC).", "HSE06 single point with band energies (8 atoms, 48 k-points, bands at 7 k-points, spin-polarised): 22 s on 16 vCPUs (AMD EPYC).", "HSE06 single point (24 atoms, 12 k-points, spin-polarised, cell with vacuum): 4.0 min on 16 vCPUs (AMD EPYC).", "HSE06 single point with band energies (8 atoms, 48 k-points, spin-polarised, from the usual start, bands at 7 k-points): 39 s on 16 vCPUs (Intel Xeon).", "HSE06 search for a lower state (8 atoms, 48 k-points, spin-polarised, without symmetry, with all 5 starts and their SCFs on moved atoms, bands at 11 k-points): 7.3 min on 16 vCPUs (Intel Xeon).", "Together these used 4.8 vCPU-hours."]}}